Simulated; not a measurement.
{"formula": "CaZnOS", "space_group": "P6_3mc", "property": "piezoelectric response", "method": {"name": "r²SCAN, from the Berry phases and stresses of strained cells, the Born charges and the vibrations at Γ, at 0 K", "program": "dft", "known_error": "In our tests of r²SCAN on three crystals like wurtzite, d₃₃ was 2 to 20% from the measured one, and a soft crystal's coefficients, or those whose electrons' and atoms' parts largely cancel, can be much further off."}, "notes": ["The coefficients are the independent ones of one domain, in Voigt's notation, with x along a and y in the plane of a and b. e is for a held strain, and d for a free crystal.", "The remaining notes are on the crystal's structure and ground state.", "The gap in r²SCAN is typically 20 to 30% too narrow, by our tests."], "values": {"largest_longitudinal_e_C_per_m2": 0.61, "largest_longitudinal_d_pC_per_N": 9.0, "largest_shear_d_pC_per_N": 14.9, "size_of_hydrostatic_d_pC_per_N": 2.5, "largest_longitudinal_g_mV_m_per_N": 87.8, "largest_thickness_coupling_k2_percent": 3.1, "largest_shear_thickness_coupling_k2_percent": 8.2, "largest_clamped_film_e31f_C_per_m2": 0.86, "largest_harvesting_figure_GPa": 8.0, "e_C_per_m2": {"e15": 0.54, "e31": 0.67, "e33": -0.4}, "d_pC_per_N": {"d15": 14.9, "d31": 5.8, "d33": -9.0}, "elastic_constants_GPa": {"C11": 139, "C12": 58.0, "C13": 51.7, "C33": 111, "C44": 36.5}}, "structure": {"cell": {"a": 3.75, "c": 11.333}, "sites": [["Ca", "2b", "1/3", "2/3", 0], ["Zn", "2a", 0, 0, 0.229], ["O", "2a", 0, 0, 0.0616], ["S", "2b", "1/3", "2/3", 0.3107]], "relaxed_in": "r²SCAN", "starting_structure": "a calculated one from the Materials Project"}, "ground_state": {"method": "r²SCAN", "program": "dft", "energy_above_hull_meV_per_atom": 5, "magnetic_order": "none"}, "notes_on_the_results": {"notes": ["The longitudinal e is largest in size along any direction 59° from c, at +0.61 C/m². Of that, −0.17 comes from the electrons with the atoms held, and +0.78 from the atoms' shifts, to which the vibration at 244 cm⁻¹ (73% S and 25% Zn, by kinetic energy) gives +0.40.", "A plate's most nearly longitudinal thickness vibration has a coupling k² of up to 3.1%, with the plate's normal along any direction 56° from c. Along it, the static permittivity with the cell held is 10.3, and the stiffness against stretching is 130 GPa. A shear thickness vibration's k² is up to 8.2%, with the normal along any direction normal to c. Its motion is along (x, y, z) = (0.00, 0.00, 1.00) if the normal lies along x, with an e of 0.54 C/m² in size and a stiffness at zero field of 36.5 GPa. The static permittivity along that normal is 10.3.", "In a film that its substrate holds in the plane, the transverse coefficient e₃₁,f, which is the charge on its faces for a stretch in the plane, is up to 0.86 C/m² in size, with the film's normal along c. With that normal, e₃₁,f is +0.86 C/m² for any stretch in the plane. Of the +0.86, −0.34 comes from the electrons with the atoms held, and +1.20 from the atoms' shifts, to which the vibration at 196 cm⁻¹ (61% Ca and 36% S, by kinetic energy) gives +0.71. The harvesting figure e₃₁,f²/ε is up to 8.0 GPa, with the normal along c, where the film's relative permittivity is 10.5.", "In size, the largest longitudinal d is 9.0 pC/N, along c. The largest voltage coefficient g of a plate with electrodes on its faces, which is d over the free crystal's permittivity, both along its normal, is 87.8 mV m/N, along c. The largest shear coefficient of any cut is 14.9 pC/N in size, with the field along any direction normal to c, and the shear in a plane that contains the field. The hydrostatic coefficient, which is the polarisation that an equal pressure on all sides gives, is 2.5 pC/N in size. For a field along the polar axis, in whichever sense gives the larger result, the least of the three principal strain coefficients is −5.8 pC/N."]}, "run_times": {"this_property": ["r²SCAN DFPT Γ-point phonons, permittivity and Born charges with their ground state (8 atoms, 72 k-points, 72-point k-mesh for the density and further k-points of its own for the field's response): 42 s on 4 vCPUs (AMD EPYC).", "r²SCAN single point with Berry-phase polarisation, 5 runs (8 atoms, 147 k-points): 9 to 18 s each on 4 vCPUs (AMD EPYC), summing to 63 s.", "Together these used 7.0 vCPU-minutes."]}}